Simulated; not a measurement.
{"formula": "MgSnO3", "space_group": "I4/mcm", "property": "spin–orbit splittings at the band edges", "method": {"name": "r²SCAN with spin–orbit coupling", "program": "dft", "known_error": "In our tests on 11 semiconductors with no atom heavier than tellurium, r²SCAN's split-off energies were typically 5% under the measured ones (in Carrier and Wei, arXiv:cond-mat/0403409), while its gaps are usually too narrow, and its spin splittings have had only one test against measurement (Sakano et al., arXiv:1205.3005)."}, "notes": ["The bands, and so the gap, were made self-consistent with spin–orbit coupling, with no atom moved.", "The crystal has an inversion, which with time reversal keeps every level twofold, so no band's spins are split.", "Coordinates of k are in the reciprocal axes of the conventional cell.", "The remaining notes are on the crystal's structure and ground state.", "The gap of an oxide of Zn, Cd, In or tetravalent Sn in r²SCAN is often half the real one."], "structure": {"cell": {"a": 5.491, "c": 7.815}, "sites": [["Mg", "4b", 0, 0.5, 0.25], ["Sn", "4c", 0, 0, 0], ["O", "4a", 0, 0, 0.25], ["O", "8h", 0.1615, 0.6615, 0]], "relaxed_in": "r²SCAN", "starting_structure": "a guess, made by putting other elements into another crystal's structure, and relaxing or resizing it with learned potentials"}, "values": {"r²SCAN_gap_without_the_coupling_eV": 2.42, "r²SCAN_gap_with_the_coupling_eV": 2.42, "valence_top_at": "zone-boundary point k = (0.5, 0.5, 0)", "conduction_bottom_at": "Γ", "valence_spin_splitting_meV": 0, "valence_spin_splitting_coefficient_α_eV_Å": 0, "conduction_spin_splitting_meV": 0, "conduction_spin_splitting_coefficient_α_eV_Å": 0}, "measured": ["Measured on MgSnO3 (phase not stated): optical gap 3.38 eV (film, direct allowed, spray-deposited from 1:1 Mg:Sn solution, annealed at 500 C, Tauc plot)."], "ground_state": {"method": "r²SCAN", "program": "dft", "energy_above_hull_meV_per_atom": 369, "magnetic_order": "none"}, "notes_on_the_results": {"notes": ["Without the coupling, neither edge is a threefold level that lies clear of the other bands, so no split-off energy is given.", "The remaining notes are on the crystal's structure and ground state.", "Another structure of this formula, one from the Materials Project in space group R-3, lies 360 meV per atom below the crystal."]}, "run_times": {"this_property": ["r²SCAN+SOC single point with band energies (10 atoms, 75 k-points, with a search for the band edges over many further k-points): 11 s on 16 vCPUs (AMD EPYC)."]}}